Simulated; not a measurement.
{"formula": "MgCd3O4", "space_group": "P-43m", "property": "point defect", "of": {"defect": "In on Cd's site"}, "method": {"name": "DD-RSH-CAM supercell at one k-point, with the atoms held where r²SCAN left them after a search in PBEsol, and corrected for its size", "program": "VASP 6.6.1, with our DFT code for the band gap and the permittivities, and pydefect 0.10.1 for the correction", "known_error": "Seventeen donors' levels were 0.19 eV from measured ones on average, but the six deeper than 0.1 eV were 0.4 off and the worst 1.7."}, "notes": ["Charges from +1 to −1 were calculated, in a supercell of 64 atoms whose images lie 9.9 Å apart. There, at one mean-value k-point, away from Γ, VASP relaxed ten defect structures with PBEsol, and then, with r²SCAN, the best at each charge that the defect held. A relaxation stops, often at its first step in the second functional, once it is predicted to gain under 4 meV more in the first or 8 meV in the second, and that gain is counted. One that runs out of steps may have up to 50 meV left. The size correction (after Kumagai and Oba) uses a static permittivity of 9.4.", "Only the nearest neighbours are listed, so longer bonds may be left out.", "The remaining notes are on the crystal's structure and ground state.", "The gap of an oxide of Zn, Cd, In or tetravalent Sn in r²SCAN is often half the real one."], "caution": "Some of these results are doubtful; see the notes after them.", "structure": {"cell": {"a": 4.938}, "sites": [["Mg", "1a", 0, 0, 0], ["Cd", "3c", 0, 0.5, 0.5], ["O", "4e", 0.2315, 0.2315, 0.2315]], "relaxed_in": "r²SCAN", "starting_structure": "a calculated one from the Alexandria database"}, "values": {"host_band_gap_eV": 2.77, "stable_charges": [1, 0], "transition_levels": [{"charges": "+1/0", "above_valence_band_eV": 2.74, "below_conduction_band_eV": 0.03, "kind": "shallow donor"}]}, "ground_state": {"method": "r²SCAN", "program": "our DFT code", "energy_above_hull_meV_per_atom": 110, "magnetic_order": "none"}, "notes_on_the_results": {"notes": ["VASP then ran DD-RSH-CAM on two of the defect's structures and on the perfect cell, with the atoms held. Those are the states that were stable in r²SCAN or might become so, and the hybrid hasn't tested any other charge. The valence-band top is the perfect cell's highest level, moved by r²SCAN's step from its k-point to the true top, and the gap of 2.8 eV is DD-RSH-CAM's by our DFT code. DD-RSH-CAM's share of exact exchange falls from 100% at short range to 21% at long range, which is the inverse of the crystal's electronic permittivity, and is half way between at 0.4 Å.", "As the Fermi level rises through the gap, the defect's charge goes from +1 to 0. (+1/0) is shallow: no deeper state of its electron was found, and a hydrogen-like model with a calculated band mass of 0.19 free-electron masses binds it by roughly 0.029 eV. No negative state was found to be stable in the gap.", "Counting from the valence-band top, the study from r²SCAN's energies, in HSE06's gap of 1.8 eV, has (+1/0) shallow, about 0.029 eV from the conduction-band bottom by a hydrogen-like model.", "At a charge of +1, it has 4 O at 2.06 Å, where Cd had 4 O at 2.20 Å.", "In DD-RSH-CAM some of the charge is in a band at a charge of 0, so that state is left out.", "At a charge of −1 the extra electrons spread widely from each of the search's usual starting structures that settled in PBEsol, whose conduction band lies too low. So four distorted starting structures were relaxed again at a k-point where that band lies 1.30 eV higher. None gave a settled structure with those electrons localised in the gap. A DX centre isn't ruled out.", "These further numbers aren't settled. A state at a charge of 0 isn't counted, since some of the charge is in a band. If it is counted, then by DD-RSH-CAM's own states, at +1 and 0, (+1/0) lies 0.25 eV inside the conduction band. The energy of so spread an electron depends on the cell. At its one k-point, the perfect crystal's lowest empty level lies 0.82 eV above the conduction-band bottom, and the electron gains up to 0.37 eV by exchange with itself.", "A shallow level's depth isn't the hybrid's own, since the model takes its mass and permittivity from the study in r²SCAN. In our tests on nine oxides of Zn, Cd or main-group metals, DD-RSH-CAM's gap was always wider than the measured one, by 0.7 eV on average. So this gap may be too wide, and levels may lie nearer one edge or both than is given.", "The remaining notes are on the crystal's structure and ground state.", "Another structure of this formula, one built by analogy with a form of CaCd₃O₄, in space group Cmmm, lies 49 meV per atom below the crystal."]}, "run_times": {"this_property": ["Our DFT code, r²SCAN DFPT permittivity and Born charges with their ground state (8 atoms, 256 k-points, further k-points of its own for the field's response): 63 s on 4 vCPUs (AMD EPYC).", "Our DFT code, RPA@r²SCAN dielectric matrix at one q-point with its ground state (8 atoms, 4 k-points, 1,081 empty bands, 150 eV screening cutoff): 8 s on 16 vCPUs (AMD EPYC).", "Our DFT code, DD-RSH-CAM single point (8 atoms, 128 k-points): 19 s on 16 vCPUs (AMD EPYC).", "Our DFT code, DD-RSH-CAM's screened stand-in single point with band energies (8 atoms, 128 k-points, bands at 1 k-point): 29 s on 16 vCPUs (AMD EPYC).", "Our DFT code, r²SCAN single point (8 atoms, 5×5×5 k-mesh): 4 s on 4 vCPUs (AMD EPYC 9R45).", "Our DFT code, HSE06 single point (8 atoms, 128 k-points): 15 s on 16 vCPUs (AMD EPYC).", "Our DFT code, HSE06 single point with band energies (8 atoms, 128 k-points, bands at 1 k-point): 24 s on 16 vCPUs (AMD EPYC).", "Our DFT code, r²SCAN single point with band energies (8 atoms, 256 k-points, bands at 4 k-points): 8 s on 4 vCPUs (AMD EPYC).", "Our DFT code, r²SCAN DFPT Γ-point phonons, permittivity and Born charges with their ground state (8 atoms, 256 k-points, further k-points of its own for the field's response): 47 s on 16 vCPUs (AMD EPYC).", "pydefect, finite-size charge corrections, 10 runs: 2 to 3 s each on 4 vCPUs, summing to 22 s.", "Its runs, timed or not, include those on the perfect crystal, and the semilocal search for the defect's structures."]}}